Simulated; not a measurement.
{"formula": "Ca2Cu2Zn15", "space_group": "R-3m", "property": "vacancy", "of": {"defect": "Ca vacancy", "charge": 0}, "method": {"name": "r²SCAN supercell, relaxed in a fixed cell", "program": "dft", "known_error": "In 25 pure metals the vacancy's energy was 0.3 eV from the measured one on average and up to 1.1 eV off; no alloy or metallic compound was checked, and of magnetic compounds only two oxides, whose O vacancies were 0.3 and 0.9 eV too high."}, "notes": ["It is in a supercell of 76 atoms that repeats every 11.1 Å.", "In the compound the chemical potential of Ca is at most its element's, and wherever it is lower, the vacancy costs less by as much."], "values": {"formation_energy_with_its_atom_put_in_its_element_eV": 2.95, "the_same_with_no_atom_moved_eV": 3.05, "element_as": "fcc Ca (space group Fm-3m)", "change_of_net_moment_muB": 0.0}, "structure": {"cell": {"a": 8.891, "c": 12.903}, "sites": [["Ca", "6c", 0, 0, 0.3384], ["Cu", "6c", 0, 0, 0.0996], ["Zn", "9d", 0.5, 0, 0.5], ["Zn", "18f", 0.2896, 0, 0], ["Zn", "18h", 0.1655, 0.8345, 0.4873]], "relaxed_in": "r²SCAN", "starting_structure": "a calculated one from the Alexandria database"}, "ground_state": {"method": "r²SCAN", "program": "dft", "energy_above_hull_meV_per_atom": 35, "magnetic_order": "none"}, "notes_on_the_results": {"notes": ["Relaxing moves the nearest atoms: 1 Cu by 0.02 Å inwards; 18 Zn by between 0.12 Å inwards and 0.06 Å outwards.", "A learned potential (PET-OMat) gave DFT its first guess, and found no other low minimum by pushing the atoms around this vacancy."]}, "run_times": {"this_property": ["The learned potential PET-OMat, relaxations of a supercell with a vacancy (75 atoms, 1 defect position): 48 s on 16 vCPUs (AMD EPYC).", "r²SCAN relaxation in a fixed cell, 2 runs (3×3×3 k-mesh): 35 s (75 atoms, 3 steps) and 40 s (76 atoms, 4 steps) on 16 vCPUs (AMD EPYC).", "r²SCAN single point, 5 runs: from 25 s (75 atoms, 3×3×3 k-mesh) to 2.2 min (75 atoms, 3×3×3 k-mesh, spin-polarised) on 16 vCPUs, summing to 7.3 min.", "r²SCAN single point (19 atoms, 108 k-points): 20 s on 4 vCPUs (Intel Xeon).", "Together these used 2.5 vCPU-hours.", "Its runs, timed or not, include those on the perfect crystal, but not any shared ones behind its element's energy."]}}